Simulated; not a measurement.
{"material": "amorphous Si₅₃Mg₃₀Al₁₇ oxide", "nominal_atomic_percent": {"Al": 6.5, "Mg": 11.47, "O": 61.76, "Si": 20.27}, "how_its_cells_were_made": "The learned potential PET-MAD-S 1.6 cooled 6 melts of about 99 atoms (starting temperature 3700 to 4200 K) at 82 to 93 K/ps, with its pressure corrected to DFT's, to 45% of their starting temperature, and then to 300 K in a few ps. VASP, in r²SCAN+rVV10 without spin, then relaxed each glass's atoms and volume at 0 K. Springs kept the hot anions from pairing. So fast a quench leaves more disorder than a real glass has, and the composition may really crystallise or unmix.", "cell": "Number 5 of 6. One cell's values scatter about the glass's.", "atoms_in_the_cell": {"Al": 6, "Mg": 11, "O": 60, "Si": 20}, "structure": {"method": "A learned potential's quench, last relaxed in r²SCAN+rVV10 by our DFT code.", "cubic_cell_side_angstrom": 10.913, "positions_angstrom": {"Al": [[0.13, 5.17, 6.33], [5.59, 6.99, 1.27], [8.61, 4.98, 4.51], [5.35, 2.52, 5.48], [4.9, 4.16, 0.33], [10.51, 2.87, 0.15]], "Mg": [[3.81, 3.59, 8.35], [1.56, 1.28, 9.08], [8.7, 8.52, 9.23], [7.41, 6.19, 7.57], [7.27, 8.42, 4.92], [0.23, 4.78, 3.06], [3.5, 1.53, 3.7], [1.42, 1.24, 6.19], [2.27, 5.76, 10.88], [0.66, 7.74, 2.12], [8.26, 4.63, 1.33]], "O": [[1.02, 2.53, 7.59], [10.21, 9.04, 7.61], [5.2, 5.86, 10.8], [3.12, 10.09, 4.8], [6.97, 2.37, 5.92], [7.59, 8.72, 2.93], [7.21, 1.61, 10.52], [10.13, 2.16, 9.44], [5.41, 8.58, 0.68], [9.63, 4.47, 10.66], [10.27, 8.66, 10.35], [1.52, 8.63, 6.27], [8.02, 4.74, 6.24], [8.02, 7.87, 6.73], [0.44, 6.22, 9.77], [7.28, 6.48, 1.58], [6.99, 1.52, 2.29], [0.93, 8.98, 3.72], [2.79, 1.76, 2.0], [0.3, 0.24, 5.1], [9.39, 2.49, 6.84], [7.77, 3.86, 3.4], [5.24, 2.9, 3.75], [3.41, 1.59, 8.62], [1.35, 2.25, 10.71], [3.3, 5.35, 9.21], [1.55, 8.44, 8.86], [9.57, 8.97, 5.05], [4.47, 7.84, 9.26], [6.23, 3.83, 1.42], [8.27, 10.54, 0.96], [10.45, 6.76, 6.39], [5.91, 1.22, 8.26], [0.68, 3.6, 1.59], [2.32, 2.54, 4.95], [7.48, 3.29, 8.41], [6.9, 8.96, 9.4], [4.34, 6.44, 2.36], [3.03, 7.49, 4.42], [5.25, 3.24, 9.79], [9.74, 10.5, 3.0], [10.38, 4.53, 8.06], [4.22, 10.34, 7.24], [8.77, 6.45, 9.01], [1.82, 4.85, 6.33], [4.7, 0.95, 5.2], [9.21, 2.24, 1.16], [9.6, 8.13, 1.96], [10.32, 4.57, 4.83], [3.35, 4.86, 4.21], [9.49, 5.71, 2.5], [5.67, 9.31, 5.23], [4.21, 3.57, 6.38], [4.63, 10.4, 9.82], [1.66, 7.63, 0.47], [3.16, 4.06, 0.73], [1.63, 6.13, 2.72], [8.02, 6.65, 4.21], [5.67, 5.71, 8.1], [1.28, 10.83, 7.75]], "Si": [[4.56, 10.31, 5.65], [6.5, 2.32, 9.28], [5.44, 8.97, 10.02], [3.13, 6.23, 3.38], [8.74, 9.56, 2.14], [0.95, 9.3, 7.64], [2.09, 2.85, 1.14], [9.94, 5.47, 9.42], [2.19, 8.78, 4.82], [7.96, 1.24, 1.0], [7.93, 3.21, 6.83], [8.42, 7.05, 2.63], [10.59, 10.01, 4.28], [10.44, 2.82, 8.03], [6.53, 3.01, 2.81], [9.58, 8.08, 6.43], [4.67, 6.25, 9.2], [0.69, 7.88, 10.11], [2.85, 3.98, 5.48], [4.5, 0.4, 8.5]]}}, "density": {"method": "The volume that VASP's r²SCAN+rVV10 gave after the learned potential's quench.", "known_error": "It was 4% from the measured density (root mean square) in 45 oxide glasses and dense films.", "g_per_cm3": 2.49}, "thermal_conductivity": {"method": "Calculated by the harmonic theory of Allen and Feldman, in r²SCAN+rVV10 without spin, by our plane-wave PAW DFT code. That relaxed the cell's atoms again at its volume, to 0.003 eV/Å, and found its force constants by perturbation theory, at 500 eV and Γ. They were interpolated to 4×4×4 wavevectors, with the long-ranged forces of the Born charges. A mode's diffusivity sums its couplings to the others by the heat flux, and we gave that sum's delta function a Gaussian's standard deviation of 1.5 meV, which is four spacings of the lower half of the modes. The modes have Bose–Einstein statistics, and the structure is frozen at every temperature. Anharmonicity, the long free paths of sound waves, any electrons' heat and a film's interfaces are left out.", "known_error": "It usually reads low, and it failed its check on films. For about 55 bulk oxide glasses at room temperature, it gave a median 0.8 of the measured value, and 0.65 to 1.1 for eight in ten. About a quarter of those were measured as diffusivities, which we multiplied by our own heat capacities. For 19 oxide and nitride films the median was 0.8 too, but that range was 0.5 to 1.6, and it predicted the changes between one laboratory's films no better than assuming none. In–Zn and In–Ga–Zn oxides read 0.45 to 0.75, and no oxide of Hf or Zr could be checked. Other temperatures are nearly unchecked, and the cold values can be much lower still, as Si₃N₄'s was at 100 K.", "at_300_k_w_per_m_k": 1.0, "along_x_y_and_z_at_300_k_w_per_m_k": [0.948, 1.0, 1.07], "by_temperature_w_per_m_k": {"100 K": 0.492, "150 K": 0.694, "200 K": 0.835, "250 K": 0.934, "300 K": 1.0, "400 K": 1.1, "500 K": 1.15, "600 K": 1.19}}, "dielectric_response": {"method": "Perturbation theory in r²SCAN+rVV10 by our DFT code, on a shifted 2×2×2 mesh, with the ions' part from the harmonic modes at Γ. One soft mode can dominate that part in a cell.", "known_error": "These weren't themselves checked against measurements. In 356 oxide cells both constants were a median 2% above those of a method in VASP, whose static constant erred by about 25% against measured oxides. That one was 1.6 to 1.8 times too high for five of nine films with much La or Zr, and only 0.4 to 0.6 of the four highest measured constants, those of Nb₂O₅, SrTa₂O₆, LaLuO₃ and a bismuth borate.", "electronic_dielectric_constant": 2.35, "static_dielectric_constant": 6.47, "mean_born_charges_e": {"Al": 2.69, "Mg": 2.0, "O": -1.65, "Si": 3.05}}, "run_times": ["r²SCAN+rVV10 relaxation, perturbation theory with a field and Allen–Feldman sums in our DFT code (97 atoms): 373 s on 16 vCPUs (AMD EPYC)."]}